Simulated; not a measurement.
{"formula": "CaPdSeO6", "space_group": "P312", "property": "band gap under pressure", "method": {"name": "r²SCAN, from cells of slightly less and more volume with the shape and atoms relaxed, at 0 K", "program": "dft", "known_error": "In our tests of r²SCAN on nine mostly stiff crystals without moments, the gap's dE/d ln V was on average 1.0 eV from the measured one and its dE/dP 7 meV per GPa, though a soft crystal's error per GPa can be many times that."}, "notes": ["The remaining notes are on the crystal's structure and ground state.", "In our tests on compounds of Rh, Ir, Pd, Pt or Au with oxygen or a halogen, the gap in r²SCAN was typically 30 to 50% narrower than HSE06's, which may itself be too wide."], "structure": {"cell": {"a": 4.998, "c": 5.026}, "sites": [["Ca", "1a", 0, 0, 0], ["Pd", "1d", "1/3", "2/3", 0.5], ["Se", "1f", "2/3", "1/3", 0.5], ["O", "6l", 0.3812, 0.0272, 0.7058]], "relaxed_in": "r²SCAN", "starting_structure": "a calculated one from the Alexandria database"}, "values": {"gap_slope_with_pressure_meV_per_GPa": 17.2, "gap_slope_with_log_volume_eV": -1.9, "least_direct_gap_slope_with_log_volume_eV": -2.27, "hydrostatic_bulk_modulus_GPa": 111}, "ground_state": {"method": "r²SCAN", "program": "dft", "energy_above_hull_meV_per_atom": 60, "band_gap_eV": 2.13, "magnetic_order": "none"}, "notes_on_the_results": {"notes": ["With 2% less and more volume (steps of 0.02 in ln V), and the shape and atoms relaxed, the pressure changes by +2.32 and −2.11 GPa, which is a bulk modulus of 111 GPa. Each 1% of volume changes a by 0.17% and c by 0.65%.", "The r²SCAN gap changes by +38 meV when squeezed and by −38 meV when stretched, so dE/d ln V is −1.90 eV and dE/dP is 17.2 meV per GPa.", "The least direct gap changes by +46 meV when squeezed and by −45 meV when stretched, so its dE/d ln V is −2.27 eV and its dE/dP is 20.5 meV per GPa."]}, "run_times": {"this_property": ["r²SCAN relaxation in a fixed cell, 5 runs (9 atoms, 8×8×8 k-mesh): from 9 s (1 step) to 12 s (4 steps) on 16 vCPUs (AMD EPYC), summing to 52 s.", "r²SCAN single point with band energies, 3 runs (9 atoms, 96 k-points, bands at 39 k-points): 11 s each on 4 vCPUs (AMD EPYC), summing to 33 s.", "Together these used 16 vCPU-minutes."]}}